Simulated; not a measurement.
{"formula": "FeSi", "space_group": "P2_13", "property": "cell", "units": {"volume": "Å³ per atom", "a": "Å"}, "notes": ["A calculated cell leaves out zero-point and thermal expansion, unless its method names them.", "The starting structure is a calculated one from the Materials Project, with 8 atoms in the primitive cell.", "Each ground state has the lowest of a few collinear magnetic orders, which needn't be the real crystal's.", "A method without structure_from relaxed the crystal itself. Its time sums all of its runs on this crystal, with any search of magnetic orders. A method with structure_from starts from that ground state, whose runs its time leaves out, and so does one with relaxed_again_from, which then relaxes the crystal by its own method. Runs on elements and free atoms, which many crystals share, are mostly left out too. Machines differ, so like runs' times can differ severalfold. K-points are counted before symmetry."], "calculated": {"learned potentials": [{"method": "MACE-MPA-0 (a learned potential that was trained on PBE), at its own relaxed structure and not DFT's", "program": "UPET 0.3.1; MACE 0.3.16; ASE 3.30", "calculation": "a look by learned potentials", "values": {"volume": 10.74}, "vCPU_hours": 0.33, "longest_run": "The learned potentials MACE-MPA-0, PET-MAD, PET-OMat and PET-OMATPES, relaxation in each (43 atoms): 48 s on 4 vCPUs (AMD EPYC)", "time_is_shared_with": ["PET-OMATPES", "PET-OMat"]}, {"method": "PET-OMat (a learned potential that was trained on PBE), at its own relaxed structure and not DFT's", "program": "UPET 0.3.1; MACE 0.3.16; ASE 3.30", "calculation": "a look by learned potentials", "values": {"volume": 10.99}, "vCPU_hours": 0.33, "longest_run": "The learned potentials MACE-MPA-0, PET-MAD, PET-OMat and PET-OMATPES, relaxation in each (43 atoms): 48 s on 4 vCPUs (AMD EPYC)", "time_is_shared_with": ["PET-OMATPES", "MACE-MPA-0"]}, {"method": "PET-OMATPES (a learned potential that was trained on r²SCAN), at its own relaxed structure and not DFT's", "program": "UPET 0.3.1; MACE 0.3.16; ASE 3.30", "calculation": "a look by learned potentials", "values": {"volume": 10.71}, "vCPU_hours": 0.33, "longest_run": "The learned potentials MACE-MPA-0, PET-MAD, PET-OMat and PET-OMATPES, relaxation in each (43 atoms): 48 s on 4 vCPUs (AMD EPYC)", "time_is_shared_with": ["PET-OMat", "MACE-MPA-0"]}], "the local density approximation": [{"method": "LDA", "program": "our DFT code", "values": {"volume": 10.42, "a": 4.369}, "magnetic_order": "none", "vCPU_hours": 1.5, "longest_run": "Our DFT code, LDA single point (8 atoms, 432 k-points, spin-polarised, light settings): 2.5 min on 4 vCPUs (Intel Xeon)"}], "GGAs": [{"method": "AM05", "program": "VASP 6.6.1", "values": {"volume": 10.62, "a": 4.396}, "magnetic_order": "none"}, {"method": "BLYP", "program": "our DFT code", "values": {"volume": 11.55, "a": 4.52}, "magnetic_order": "none", "vCPU_hours": 5.8, "longest_run": "Our DFT code, BLYP single point (16 atoms, 216 k-points, spin-polarised, light settings): 5.6 min on 16 vCPUs (Intel Xeon)"}, {"method": "PBE", "program": "VASP 6.6.1", "values": {"volume": 10.99, "a": 4.447}, "magnetic_order": "none"}, {"method": "PBE", "program": "our DFT code", "values": {"volume": 11.0, "a": 4.448}, "magnetic_order": "none", "vCPU_hours": 4.7, "longest_run": "Our DFT code, PBE single point (16 atoms, 6×6×6 k-mesh, spin-polarised, light settings): 4.5 min on 16 vCPUs (Intel Xeon)"}, {"method": "PBEsol", "program": "our DFT code", "values": {"volume": 10.67, "a": 4.403}, "magnetic_order": "none", "vCPU_hours": 2.5, "longest_run": "Our DFT code, PBEsol single point (16 atoms, 216 k-points, spin-polarised, light settings): 5.1 min on 16 vCPUs (Intel Xeon)"}, {"method": "PBEsol", "program": "VASP 6.6.1", "values": {"volume": 10.69, "a": 4.406}, "magnetic_order": "none"}, {"method": "revPBE", "program": "our DFT code", "values": {"volume": 11.14, "a": 4.467}, "magnetic_order": "none", "vCPU_hours": 5.9, "longest_run": "Our DFT code, revPBE single point (16 atoms, 216 k-points, spin-polarised, light settings): 5.5 min on 16 vCPUs (Intel Xeon)"}, {"method": "RPBE", "program": "our DFT code", "values": {"volume": 11.2, "a": 4.475}, "magnetic_order": "none", "vCPU_hours": 7.3, "longest_run": "Our DFT code, RPBE single point (16 atoms, 216 k-points, spin-polarised, light settings): 7.8 min on 16 vCPUs (Intel Xeon)"}, {"method": "PBEsol, at 300 K with vibrations, on the crystal relaxed again in that", "program": "Our DFT code; the learned potential PET-OMAD; the learned potential PET-MAD; the learned potential PET-OMat", "relaxed_again_from": "r²SCAN", "calculation": "quasi-harmonic phonons", "notes": ["Learned potentials only chose its wavevectors and screened its stability."], "values": {"volume": 10.77}, "details": {"volume": "and 10.67 without them"}, "vCPU_hours": 2.3, "longest_run": "Our DFT code, PBEsol relaxation (16 atoms, 216 k-points, 9 steps): 89 s on 16 vCPUs (Intel Xeon)"}], "GGAs with dispersion forces": [{"method": "BEEF-vdW", "program": "VASP 6.6.1", "values": {"volume": 10.99, "a": 4.447}, "magnetic_order": "none"}, {"method": "optB86b-vdW", "program": "VASP 6.6.1", "values": {"volume": 10.89, "a": 4.433}, "magnetic_order": "none"}, {"method": "optB88-vdW", "program": "VASP 6.6.1", "values": {"volume": 11.08, "a": 4.458}, "magnetic_order": "none"}, {"method": "PBE+D3", "program": "our DFT code", "values": {"volume": 10.66, "a": 4.401}, "magnetic_order": "none", "vCPU_hours": 2.3, "longest_run": "Our DFT code, PBE+D3 relaxation (8 atoms, 432 k-points, spin-polarised, 8 steps): 5.2 min on 4 vCPUs (Intel Xeon)"}, {"method": "rev-vdW-DF2", "program": "VASP 6.6.1", "values": {"volume": 10.91, "a": 4.435}, "magnetic_order": "none"}, {"method": "revPBE+D3", "program": "our DFT code", "values": {"volume": 10.48, "a": 4.377}, "magnetic_order": "none", "vCPU_hours": 2.1, "longest_run": "Our DFT code, revPBE+D3 single point (16 atoms, 6×6×6 k-mesh, spin-polarised, light settings): 5.1 min on 4 vCPUs (Intel Xeon)"}, {"method": "rVV10", "program": "VASP 6.6.1", "values": {"volume": 11.14, "a": 4.466}, "magnetic_order": "none"}, {"method": "vdW-DF-cx", "program": "VASP 6.6.1", "values": {"volume": 10.78, "a": 4.418}, "magnetic_order": "none"}, {"method": "vdW-DF2", "program": "VASP 6.6.1", "values": {"volume": 11.69, "a": 4.538}, "magnetic_order": "none"}, {"method": "vdW-DF3-opt2", "program": "VASP 6.6.1", "values": {"volume": 10.87, "a": 4.431}, "magnetic_order": "none"}], "meta-GGAs": [{"method": "LAK", "program": "VASP 6.6.1", "values": {"volume": 11.45, "a": 4.507}, "magnetic_order": "antiferromagnetic"}, {"method": "MS2", "program": "VASP 6.6.1", "values": {"volume": 10.64, "a": 4.399}, "magnetic_order": "none"}, {"method": "revTPSS", "program": "VASP 6.6.1", "values": {"volume": 10.62, "a": 4.397}, "magnetic_order": "none"}, {"method": "r²SCAN", "program": "our DFT code", "values": {"volume": 10.98, "a": 4.445}, "magnetic_order": "antiferromagnetic, undecided", "vCPU_hours": 13, "longest_run": "Our DFT code, r²SCAN relaxation (16 atoms, 180 k-points, spin-polarised, 10 steps): 6.3 min on 16 vCPUs (Intel Xeon)"}, {"method": "r²SCAN", "program": "VASP 6.6.1", "values": {"volume": 10.96, "a": 4.442}, "magnetic_order": "antiferromagnetic, undecided"}, {"method": "r²SCAN+D3", "program": "our DFT code", "values": {"volume": 10.52, "a": 4.383}, "magnetic_order": "none", "vCPU_hours": 9.5, "longest_run": "Our DFT code, r²SCAN+D3 single point (16 atoms, 216 k-points, spin-polarised, light settings): 11 min on 16 vCPUs (Intel Xeon)"}, {"method": "r²SCAN+D4", "program": "our DFT code", "values": {"volume": 10.58, "a": 4.391}, "magnetic_order": "antiferromagnetic, undecided", "vCPU_hours": 14, "longest_run": "Our DFT code, r²SCAN+D4 relaxation (8 atoms, 250 k-points, spin-polarised, 8 steps): 6.9 min on 16 vCPUs (Intel Xeon)"}, {"method": "r²SCAN+rVV10", "program": "our DFT code", "values": {"volume": 10.9, "a": 4.435}, "magnetic_order": "antiferromagnetic, undecided", "vCPU_hours": 15, "longest_run": "Our DFT code, r²SCAN+rVV10 relaxation (16 atoms, 216 k-points, spin-polarised, 7 steps): 10 min on 16 vCPUs (Intel Xeon)"}, {"method": "r²SCAN, at 300 K with vibrations", "program": "Our DFT code; the learned potential PET-OMat", "structure_from": "r²SCAN", "calculation": "quasi-harmonic phonons", "magnetic_order_of_its_ground_state": "antiferromagnetic, undecided", "notes": ["Learned potentials only chose its wavevectors and screened its stability."], "values": {"volume": 11.09}, "details": {"volume": "and 10.98 without them"}, "vCPU_hours": 56, "longest_run": "Our DFT code, r²SCAN single point (32 atoms, 84 k-points, spin-polarised): 7.7 min on 16 vCPUs (AMD EPYC)"}], "hybrid functionals": [{"method": "B3LYP", "program": "our DFT code", "values": {"volume": 11.72, "a": 4.543}, "magnetic_order": "antiferromagnetic", "vCPU_hours": 56, "longest_run": "Our DFT code, B3LYP relaxation (16 atoms, 64 k-points, spin-polarised, 8 steps): 32 min on 16 vCPUs (AMD EPYC)"}, {"method": "HSE06", "program": "our DFT code", "values": {"volume": 11.41, "a": 4.502}, "magnetic_order": "antiferromagnetic", "vCPU_hours": 40, "longest_run": "Our DFT code, HSE06 single point (16 atoms, 64 k-points, spin-polarised): 24 min on 16 vCPUs (AMD EPYC)"}, {"method": "HSE06+D3", "program": "our DFT code", "values": {"volume": 10.85, "a": 4.427}, "magnetic_order": "antiferromagnetic", "vCPU_hours": 52, "longest_run": "Our DFT code, HSE06+D3 single point (16 atoms, 64 k-points, spin-polarised): 29 min on 16 vCPUs (AMD EPYC)"}, {"method": "HSEsol", "program": "our DFT code", "values": {"volume": 11.03, "a": 4.452}, "magnetic_order": "antiferromagnetic", "vCPU_hours": 38, "longest_run": "Our DFT code, HSEsol single point (16 atoms, 64 k-points, spin-polarised): 24 min on 16 vCPUs (Intel Xeon)"}, {"method": "PBE0", "program": "our DFT code", "values": {"volume": 11.35, "a": 4.495}, "magnetic_order": "antiferromagnetic", "vCPU_hours": 41, "longest_run": "Our DFT code, PBE0 single point (16 atoms, 64 k-points, spin-polarised): 29 min on 16 vCPUs (Intel Xeon)"}, {"method": "r²SCAN0", "program": "our DFT code", "values": {"volume": 11.46}, "magnetic_order": "antiferromagnetic", "vCPU_hours": 54, "longest_run": "Our DFT code, r²SCAN0 relaxation (16 atoms, 64 k-points, spin-polarised, 7 steps): 42 min on 16 vCPUs (AMD EPYC)", "notes_on_the_results": {"notes": ["Its relaxed structure has space group P2_1."]}}, {"method": "r²SCANh", "program": "our DFT code", "values": {"volume": 11.12, "a": 4.464}, "magnetic_order": "antiferromagnetic", "vCPU_hours": 59, "longest_run": "Our DFT code, r²SCANh relaxation (16 atoms, 64 k-points, spin-polarised, 11 steps): 52 min on 16 vCPUs (AMD EPYC)"}]}, "without_a_value": [{"methods": ["PBE+U in our DFT code"], "why": "Our set-up doesn't run it: PBE+U's Hubbard U and elements' energies were fitted to oxides, and don't hold in an alloy."}, {"methods": ["SCAN in VASP"], "why": "Our set-up doesn't run it."}, {"methods": ["AFQMC on the volume, on r²SCAN in our DFT code"], "why": "Our set-up doesn't run it: As it's set up here, AFQMC walks closed shells at one k-point, so it takes only an insulator without moments, and this crystal isn't one."}]}